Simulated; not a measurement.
{"formula": "Sc2VTe4", "space_group": "Cm", "property": "electric field gradients and quadrupole couplings", "method": {"name": "r²SCAN+rVV10", "program": "dft", "known_error": "In our tests on 74 crystals, none a known magnet or with a U, 83 quadrupole couplings lay typically 10% from the measured ones, but small ones can be far off, and in four salts with nearly degenerate d orbitals Fe's Mössbauer splittings were mostly 1.6 to 3 times too large."}, "notes": ["The gradients are for atoms at rest. Vzz is the tensor's principal value of largest size. A coupling is the size of eQVzz/h, for the isotope's tabulated quadrupole moment Q (Stone, IAEA, INDC(NDS)-0833, 2021). A site's number counts its element's sites in the structure's order.", "Spin–orbit coupling is left out, which can move the gradients at and beside Te. In our tests it moved some heavy elements' by next to nothing, and Bi's in Bi₂Se₃ by over half.", "The gradients are those of the magnetic state, whose order, uneven filling of the orbitals or slight distortion can give a site a gradient or an asymmetry that the structure's symmetry forbids. Where it makes a site's atoms differ, the largest is given. An NQR line leaves out the hyperfine field of that order, which would split it.", "The remaining notes are on the crystal's structure and ground state.", "Without a U, the gap in r²SCAN+rVV10 of a compound with moments on an open d shell can be several times too narrow.", "With spin–orbit coupling a gap in r²SCAN+rVV10 is usually too narrow, so it needn't be nearer the real one than the gap without.", "r²SCAN+rVV10 can choose the wrong magnetic order, or give one to a crystal that really has none."], "caution": "Some of these results are doubtful; see the notes after them.", "structure": {"cell": {"a": 14.959, "b": 4.059, "c": 7.108, "beta": 117.18}, "sites": [["Sc", "2a", 0, 0, 0], ["Sc", "2a", 0.2602, 0, 0.2872], ["V", "2a", 0.5125, 0, 0.5727], ["Te", "2a", 0.139, 0, 0.8323], ["Te", "2a", 0.3717, 0, 0.7386], ["Te", "2a", 0.6246, 0, 0.3267], ["Te", "2a", 0.8949, 0, 0.2702]], "relaxed_in": "r²SCAN+rVV10", "starting_structure": "a calculated one, made by putting other elements into a structure from the Materials Project or the Crystallography Open Database and relaxing it with the learned potential PET-OMat"}, "values": {"sites": {"Sc1": {"Vzz_1e21_V_per_m2": -1.31, "asymmetry": 0.13, "isotope": "45Sc", "quadrupole_coupling_size_MHz": 6.97, "highest_NQR_line_MHz": 1.49}, "Sc2": {"Vzz_1e21_V_per_m2": -1.64, "asymmetry": 0.8, "isotope": "45Sc", "quadrupole_coupling_size_MHz": 8.71, "highest_NQR_line_MHz": 1.74}, "V": {"Vzz_1e21_V_per_m2": -0.7, "asymmetry": 0.52, "Vzz_axis": "at 45° to its shortest bond (to Te)", "isotope": "51V", "quadrupole_coupling_size_MHz": 0.882, "highest_NQR_line_MHz": 0.184}, "Te1": {"Vzz_1e21_V_per_m2": -6.66, "asymmetry": 0.9}, "Te2": {"Vzz_1e21_V_per_m2": -8.68, "asymmetry": 0.97}, "Te3": {"Vzz_1e21_V_per_m2": -6.81, "asymmetry": 0.39}, "Te4": {"Vzz_1e21_V_per_m2": -5.9, "asymmetry": 0.43}}}, "ground_state": {"method": "r²SCAN+rVV10", "program": "dft", "energy_above_hull_meV_per_atom": 11, "magnetic_order": "antiferromagnetic"}, "notes_on_the_results": {"notes": ["By Löwdin's projections, V's d orbitals hold 3.82 electrons, and dxy + dx²−y² − (dxz + dyz)/2 − dz² is −0.02, with z along the axis of Vzz. These counts move charge from anions to cations, so they compare only between sites with like neighbours, and to about 0.03 electron. A positive imbalance makes Vzz more positive, but uneven p orbitals, which aren't counted, often outweigh it.", "Where the asymmetry is near 1, Vzz's sign and axis say little."]}, "run_times": {"this_property": ["r²SCAN+rVV10 single point with electric field gradients (14 atoms, 120 k-points, spin-polarised): 54 s on 16 vCPUs (AMD EPYC).", "r²SCAN+rVV10 single point (14 atoms, 120 k-points, spin-polarised): 74 s on 16 vCPUs (AMD EPYC).", "Together these used 34 vCPU-minutes."]}}